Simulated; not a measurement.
{"formula": "Y3Mg7Ir4", "space_group": "C2/m", "property": "electric field gradients and quadrupole couplings", "method": {"name": "r²SCAN", "program": "dft", "known_error": "These runs use's own PAW data, which differ from the ground state's."}, "notes": ["The gradients are for atoms at rest. Vzz is the tensor's principal value of largest size. A coupling is the size of eQVzz/h, for the isotope's tabulated quadrupole moment Q (Stone, IAEA, INDC(NDS)-0833, 2021). A site's number counts its element's sites in the structure's order.", "Spin–orbit coupling is left out, which can move the gradients at and beside Ir. In our tests it moved some heavy elements' by next to nothing, and Bi's in Bi₂Se₃ by over half."], "structure": {"cell": {"a": 15.943, "b": 4.139, "c": 10.409, "beta": 124.26}, "sites": [["Y", "2a", 0, 0, 0], ["Y", "4i", 0.2991, 0, 0.2789], ["Mg", "2c", 0, 0, 0.5], ["Mg", "4i", 0.171, 0, 0.4303], ["Mg", "4i", 0.3204, 0, 0.9897], ["Mg", "4i", 0.4875, 0, 0.7135], ["Ir", "4i", 0.1097, 0, 0.8083], ["Ir", "4i", 0.336, 0, 0.7444]], "relaxed_in": "r²SCAN", "starting_structure": "a calculated one from the Alexandria database"}, "values": {"sites": {"Y1": {"Vzz_1e21_V_per_m2": -2.11, "asymmetry": 0.03}, "Y2": {"Vzz_1e21_V_per_m2": 10.5, "asymmetry": 0.06}, "Mg1": {"Vzz_1e21_V_per_m2": -3.54, "asymmetry": 0.11, "isotope": "25Mg", "quadrupole_coupling_size_MHz": 17.1, "highest_NQR_line_MHz": 5.1}, "Mg2": {"Vzz_1e21_V_per_m2": 1.45, "asymmetry": 0.12, "isotope": "25Mg", "quadrupole_coupling_size_MHz": 6.96, "highest_NQR_line_MHz": 2.08}, "Mg3": {"Vzz_1e21_V_per_m2": -1.13, "asymmetry": 0.01, "isotope": "25Mg", "quadrupole_coupling_size_MHz": 5.45, "highest_NQR_line_MHz": 1.64}, "Mg4": {"Vzz_1e21_V_per_m2": 1.76, "asymmetry": 0.7, "isotope": "25Mg", "quadrupole_coupling_size_MHz": 8.45, "highest_NQR_line_MHz": 2.35}, "Ir1": {"Vzz_1e21_V_per_m2": -10.4, "asymmetry": 0.33, "Vzz_axis": "towards a neighbouring Mg", "isotope": "191Ir", "quadrupole_coupling_size_MHz": 205, "highest_NQR_line_MHz": 104}, "Ir2": {"Vzz_1e21_V_per_m2": -14.4, "asymmetry": 0.25, "Vzz_axis": "at 74° to its shortest bond (to Mg)", "isotope": "191Ir", "quadrupole_coupling_size_MHz": 284, "highest_NQR_line_MHz": 143}}}, "ground_state": {"method": "r²SCAN", "program": "dft", "energy_above_hull_meV_per_atom": 75, "magnetic_order": "none"}, "notes_on_the_results": {"notes": ["By Löwdin's projections in the DFT code, Ir1's d orbitals hold 8.66 electrons, and dxy + dx²−y² − (dxz + dyz)/2 − dz² is −0.01, with z along the axis of Vzz; Ir2's d orbitals hold 8.58 electrons, and dxy + dx²−y² − (dxz + dyz)/2 − dz² is −0.02, with z along the axis of Vzz. These counts move charge from anions to cations, so they compare only between sites with like neighbours, and to about 0.03 electron. A positive imbalance makes Vzz more positive, but uneven p orbitals, which aren't counted, often outweigh it.", "The gradient at Ir1 and Ir2 is less sure than the known error says.", "At Y1, Y2, Mg1, Mg2, Mg3 and Mg4, a coarser mesh of k-points may change the gradient by up to a quarter, or by 0.04 × 10²¹ V/m² where it is small."]}, "run_times": {"this_property": ["r²SCAN single point with electric field gradients (14 atoms, 675 k-points): 28 s on 16 vCPUs (Intel Xeon).", "r²SCAN single point with electric field gradients on a coarser k-mesh as a check (14 atoms, 375 k-points): 3.1 min on 4 vCPUs (Intel Xeon).", "r²SCAN single point (14 atoms, 375 k-points): 31 s on 16 vCPUs (Intel Xeon).", "Together these used 28 vCPU-minutes."]}}